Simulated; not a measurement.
{"formula": "LaNiSb2", "space_group": "P4/nmm", "property": "phonon-limited electrical resistivity", "method": {"name": "An attempt at harmonic phonons and their coupling to the electrons by linear response in r²SCAN, without spin–orbit coupling", "program": "dft", "known_error": "In our tests, several metals that have been made had an imaginary phonon in PBEsol, and of the 48 that didn't, three had one in r²SCAN."}, "values": {"resistivity_300K_microohm_cm": null}, "structure": {"origin_choice": 2, "cell": {"a": 4.421, "c": 10.089}, "sites": [["La", "2c", 0.25, 0.25, 0.2426], ["Ni", "2a", 0.75, 0.25, 0], ["Sb", "2b", 0.75, 0.25, 0.5], ["Sb", "2c", 0.25, 0.25, 0.8765]], "relaxed_in": "r²SCAN", "starting_structure": "a calculated one from the Materials Project"}, "ground_state": {"method": "r²SCAN", "program": "dft", "energy_above_hull_meV_per_atom": 43, "magnetic_order": "none"}, "notes_on_the_results": {"notes": ["No value is given. In r²SCAN it has an imaginary harmonic phonon, of 5.0i meV at Γ. The crystal may distort, or be held by its atoms' own motion, or the functional may be wrong. Over the two modes of that frequency, Ni has 66% of the atoms' mean square displacement and Sb 31%. That displacement is 100% in the plane of a and b. Of the mean square motion between Ni and its nearest neighbours (Sb), 3% is along the bonds and the rest across them."]}, "run_times": {"this_property": ["r²SCAN single point, 2 runs (8 atoms): 6 s (75 k-points) and 14 s (432 k-points) on 4 vCPUs (AMD EPYC).", "r²SCAN relaxation (8 atoms, 196 k-points, 2 steps): 12 s on 4 vCPUs (AMD EPYC).", "r²SCAN DFPT electron–phonon coupling with its ground state, Boltzmann resistivity and Eliashberg equations, stopped early after an imaginary phonon (8 atoms, 216 k-points, 8-point q-mesh): 2.0 min on 60 vCPUs (Intel Xeon).", "Together these used 2.0 vCPU-hours."]}}